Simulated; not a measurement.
{"title": "A matched pair for the selective deposition of Mo: MoO₂(acac)₂, with BuSH as the inhibitor, on TiN(100) and on Si₃N₄", "precursor": "MoO₂(acac)₂ [bis(acetylacetonato)dioxomolybdenum]", "inhibitor": "BuSH [butanethiol]", "co-reactant": "H₂ [hydrogen]", "series": ["Selective deposition: each precursor, after BuSH [butanethiol], on two surfaces. The first is bare TiN(100), and the second is amorphous Si₃N₄ with 4.3 NH₂ and 4.3 NH per nm²"], "method": "Plane-wave PAW DFT, on periodic slabs. Learned potentials quenched any glass and proposed the poses and paths, and r²SCAN+rVV10 refined the lowest, so it gives the structures, bond lengths and charges. The other functionals' energies are single points on those structures, with hybrids only where the slab has a gap. A lower pose or path may exist, and only a few sorts of first reaction were searched. On a layer those were up to three sorts at what is left of the surface, and one attack on the inhibitor.", "known_errors": "Such calculations failed our test of whether they predict a measured selectivity. A kinetic rule, which we fixed beforehand, turned their energies into a call of growth on one surface, on the other, or with no selectivity. It was right for 22 of 50 published cases (44%), where always saying “no selectivity” is right for 25. Of the 25 selective cases it got 6 and had 3 backwards, and it called 9 of the other 25 selective. Where all the functionals agreed it was right for 19 of 38. On 24 further cases it got 11, as does that same guess. This tests the slabs, the energies and that rule together, and says nothing of any one energy's accuracy. The simpler comparisons of rates that are given here weren't tested themselves, and neither they nor the methods' agreement should be read as a forecast of whether or where a film grows. Each surface is one small, ideal patch, which is taken to stay as it is. A rate is that of the most reactive site that was found, however scarce, so a face with few such sites can seem as reactive as one with many. Steps, grain boundaries, dirt, later reactions, the precursor's decomposition in the gas and the growth of nuclei are left out, so a ratio of first steps' rates isn't a film's selectivity. This method's transition states missed our check against measurements: r²SCAN+rVV10 put 18 of 19, mostly of small molecules on silicon and metals, lower against the gas than experiments do, and was off by 0.38 eV on average (76% of their mean size, or 3.7 decades in a rate at 250 °C), and rev-vdW-DF2 by 0.30 eV (59%). A second check judged r²SCAN+rVV10's mean errors by pass marks that we fixed beforehand. Its measurements are mostly of small molecules, and its desorptions mostly of weakly bound ones, near 200 K. The 55 free-energy barriers to desorption from metals were 22% off, mostly too high, which passes, but is no better than guessing one value for all (rev-vdW-DF2 was 30% off, mostly too low, and misses). Without Au and Ag r²SCAN+rVV10's error is 32%, which would miss. The 31 on bare oxides and graphite were 18% off, which passes (rev-vdW-DF2 was 29% off, and misses). The 20 prefactors of desorption were 1.5 decades off, mostly too high, which only just passes, but is no better than guessing one value for all. The 16 free-energy barriers to a first reaction on metals were 26% off, mostly too low, which misses (rev-vdW-DF2 was 26% off, mostly too low, and misses). The 14 free-energy barriers to a layer's decomposition on metals were 51% off, mostly too high, which misses, and is no better than guessing one value for all (rev-vdW-DF2 was 50% off, and misses). The worst was four times too high, in a perfect layer that left its fragments no free site, and 3 more layers gave no value. The 10 chances that a precursor reacts at a collision were 4.2 decades off, too high in 8, which misses, and is no better than guessing one value for all (rev-vdW-DF2 was 4.0 decades off, too high in 8, and misses). About half of those references are our estimates from the dose that saturates a face, whereas the calculation is for its best site. The 12 chances that H₂ or CH₄ reacts at a collision with a metal were 1.6 decades off, too high in 12, which passes (rev-vdW-DF2 was 1.0 decades off, too high in 10, and passes). The 43 full layers' densities were 27% off, which misses. On metals the outcome was right for 42 of 43 molecules that react on heating, and 18 of 27 that leave whole, which misses. Another 5 of its slowest cases hadn't ended. No rate was checked for a precursor of Mo, Ru or Hf, on a native oxide, or for any precursor on a layer. The Si₃N₄ slab isn't in its lowest form. The values here count from the slab as it was prepared, unless they say otherwise.", "definitions": "Energies are electronic ones, in eV, with no zero-point term. A binding energy, a top and a reaction energy count from the surface and the molecule apart, and are negative where they lie lower. A reaction's top is its highest saddle, or what stands in for one, and its products may lie higher still. Its barrier is that top above the whole molecule's bound state, as it's given. No barrier was searched between that state and the gas or a path's start, so the desorption barrier is taken as the binding's size. A reaction's values are those of the site where its path was followed, and its product may lie lower at another. A table of the fastest reaction's rates takes each method's own fastest at each temperature. But on a layer each reaction's way in from the gas was followed too, and gives the top where it's the harder step. A layer's loss counts from the intact layer, with any co-reactant apart. It's that of one of the better-held molecules, so a weaker one may go sooner, and the last ones later. A method that has no value for it is given r²SCAN+rVV10's in the fates. Those and the uptakes are a freshly dosed layer's, before any co-reactant. A star marks what is bound to the surface, and ·H a molecule or ligand that has taken up a hydrogen.", "rates": {"about": "Rates are by transition-state theory, from each named method's energies on r²SCAN+rVV10's structures, with a value for each temperature. The spread is the range of the methods' logarithms. rev-vdW-DF2 and optB88-vdW are close kin, so their agreement shows little. Gases are ideal, with their translation, rigid rotation, symmetry number and spin. Calculated vibrations are r²SCAN+rVV10's harmonic ones, of the whole molecule and of the surface's light atoms that it engages. A small imaginary one counts as real, and any under 50 cm⁻¹ is raised to that. Estimated vibrations come from a rule of ours, which turns a gas's rigid motions into soft vibrations and is fitted to calculated ones, so their prefactors are only typical ones. On 919 calculated states, most of them outside that fit, it misses the free energy's thermal part by 12% on average (about 13-fold in a rate at 280 °C), and by far more with bulky ligands, so it's shifted to match a like calculated state where there is one. For a bulky precursor that is bonded or reacting on an insulator's layer, that shift instead comes from fits of ours to how tightly its structure is held, made on about 4,000 calculated states. With each face left out in turn, they miss those states' thermal part by 5% on average (about threefold in a rate at 250 °C). They're less sure in the most crowded states, and at a top that is no saddle. On a conductor's layer the same fits are used, and are less sure, since they were made on insulators. They're corrected there by half of their mean miss on the clean face, for that precursor or else for others. Every site is taken to cover 0.2 nm², to match the calculated one, to ignore its neighbours and to trap each molecule that strikes it while it's empty. Desorption follows from that by detailed balance. “At once” marks a constant over kT/h, about 10¹³ s⁻¹, where this theory fails and no spread is given. A reaction's rate is how fast an unreacted site is converted for good, if that were its only reaction. A product can fall back until its by-product leaves, or until a further step uses it up, which is assumed to take a second. Only the time that a site spends unreacted is counted, so a rate can exceed that step's. A layer's group that leaves as a molecule counts as lost only once it's in the gas. An H atom that splits off an arriving molecule on a metal is assumed not to return. The rate includes the wait for a molecule, so it can't exceed the collisions, and methods that all reach that limit may still differ on the barrier. Tunnelling, other conformers and a weakly bound molecule's free gliding are left out, so the spread isn't the whole error. These are single steps on an ideal face, and not rates of growth.", "celsius": [150, 250, 350], "pressures_Pa": {"precursor": 10, "inhibitor": 100, "co-reactant": 100}}, "surfaces": {"TiN(100)": {"is": "bare TiN(100)", "work_function_eV": {"r²SCAN+rVV10": 2.78}}, "Si₃N₄": {"is": "amorphous Si₃N₄ with 4.3 NH₂ and 4.3 NH per nm²", "note": "This is one patch of 1.2 nm² of one glass, whose sites differ from each other and from other patches'. Its top has tetrahedra that share an edge, which may be unusually reactive.", "slab's_band_edges_from_the_vacuum_eV": {"r²SCAN+rVV10": {"highest_filled": -4.53, "lowest_empty": -0.76}, "HSE06-D3(BJ)": {"highest_filled": -5.15, "lowest_empty": -0.75}}}}, "precursor_on_the_clean_surfaces": {"TiN(100)": {"cell": "1.78 nm², 160 atoms before the gas, 3×3 k-points and 540 eV", "doubts": ["Some of these results are doubtful; see the notes after them."], "whole_molecule": {"held_by": "5 bonds between its O and the face's Ti and 1 bond between its Mo and the face's N", "shortest_distances_Å": {"its O to the face's Ti": 1.82, "its Mo to the face's N": 2.14}, "its_most_stretched_bond": "Mo–O, by 144%", "bader_charge_of_the_bound_molecule_e": -1.85, "binding_energy_eV": {"r²SCAN+rVV10": -5.52, "rev-vdW-DF2": -4.64, "optB88-vdW": -5.05, "spread": "0.88 eV (16%)"}, "vibrations": "calculated", "desorption": {"log10_prefactor_per_second_at_250_C": 21.8, "log10_rate_constant_per_second": {"r²SCAN+rVV10": [-43.5, -31.0, -22.6], "rev-vdW-DF2": [-33.0, -22.5, -15.4], "optB88-vdW": [-37.9, -26.5, -18.7], "spread": [10.5, 8.5, 7.2]}}}, "fastest_reaction_by_r²SCAN+rVV10_at_250_C": {"equation": "MoO₂(acac)₂ → C₁₀H₁₃MoO₆* + H*, by C–H scission, on the face's metal atoms", "doubts": ["Some of these results are doubtful; see the notes after them."], "sort": "scission of one of its C–H bonds on the face's metal atoms", "lengths_at_its_top_Å": {"C–H, parting": 1.64}, "bader_charge_of_the_gas's_atoms_at_its_end_e": -2.69, "reaction_energy_eV": {"r²SCAN+rVV10": -5.29, "rev-vdW-DF2": -4.22, "optB88-vdW": -4.7, "spread": "1.07 eV (20%)"}, "vibrations": "calculated and estimated", "log10_prefactor_per_second_at_250_C": 12.2, "notes_on_the_results": {"doubts": ["By r²SCAN+rVV10 at 250 °C its H could return within a second, so its rate holds only if that H is carried off.", "On its path the molecule comes near its periodic image, so the values include that contact."]}}, "other_reactions": [{"equation": "MoO₂(acac)₂ → MoO₂(acac)* + acac*", "doubts": ["Some of these results are doubtful; see the notes after them."], "r²SCAN+rVV10": {"reaction_energy_eV": -5.05}, "notes_on_the_results": {"doubts": ["At 250 °C its product mostly falls back.", "One of its bonds parts where no saddle was located, so its saddle is that of another stage.", "Its saddle is very loose, or another motion's."]}}, {"equation": "MoO₂(acac)₂ → C₁₀H₁₃MoO₆* + H*, by C–H scission, with the H going to the face's N", "doubts": ["Some of these results are doubtful; see the notes after them."], "r²SCAN+rVV10": {"reaction_energy_eV": -4.81}, "notes_on_the_results": {"doubts": ["At 250 °C its product mostly falls back.", "On its path the molecule comes near its periodic image, so the values include that contact."]}}], "notes_on_the_results": {"doubts": ["The bound molecule comes within 2.5 Å of its periodic image, so its energy includes that contact.", "The bound molecule has a bond far longer than in the gas (Mo–O, by 144%), so it's only loosely called whole. Its binding, and the barriers that count from it, are those of a molecule that has already opened or partly come apart."]}}, "Si₃N₄": {"cell": "2.33 nm², 210 atoms before the gas, 1×1 k-points and 540 eV", "doubts": ["Some of these results are doubtful; see the notes after them."], "whole_molecule": {"held_by": "1 hydrogen bond between its O and the face's H", "shortest_distances_Å": {"its O to the face's H": 2.16}, "bader_charge_of_the_bound_molecule_e": -0.04, "binding_energy_eV": {"r²SCAN+rVV10": -1.21, "rev-vdW-DF2": -1.01, "optB88-vdW": -1.36, "HSE06-D3(BJ)": -1.36, "spread": "0.35 eV (29%)"}, "vibrations": "calculated", "desorption": {"log10_prefactor_per_second_at_250_C": 19.5, "log10_rate_constant_per_second": {"r²SCAN+rVV10": [6.3, 8.9, 10.6], "rev-vdW-DF2": [8.6, 10.7, 12.1], "optB88-vdW": [4.5, 7.4, 9.3], "HSE06-D3(BJ)": [4.5, 7.4, 9.3], "spread": [4.1, 3.3, 2.8]}}}, "fastest_reaction_by_r²SCAN+rVV10_at_250_C": {"equation": "N–H* + MoO₂(acac)₂ → N–MoO₂(acac)* + Hacac", "doubts": ["Some of these results are doubtful; see the notes after them."], "sort": "exchange of its acac with the face's N–H", "lengths_at_its_top_Å": {"N–H, parting": 1.5, "H–O, forming": 1.1, "Mo–N, forming": 2.06}, "reaction_energy_with_the_by_product_in_the_gas_eV": {"r²SCAN+rVV10": -0.03, "rev-vdW-DF2": -0.05, "optB88-vdW": -0.16, "HSE06-D3(BJ)": -0.38, "ωB97M-V": -0.02, "spread": "0.36 eV"}, "the_same_with_the_product_settled_to_a_lower_form_which_the_rates_do_not_use_eV": {"r²SCAN+rVV10": -0.21, "rev-vdW-DF2": -0.21, "optB88-vdW": -0.33, "HSE06-D3(BJ)": -0.59, "ωB97M-V": -0.25, "spread": "0.38 eV (181%)"}, "desorption_barrier_of_the_by_product_eV": {"r²SCAN+rVV10": 0.81, "rev-vdW-DF2": 0.62, "optB88-vdW": 0.84, "HSE06-D3(BJ)": 0.69, "ωB97M-V": 0.86, "spread": "0.24 eV (30%)"}, "vibrations": "calculated", "log10_prefactor_per_second_at_250_C": 12.6, "notes_on_the_results": {"doubts": ["Another proposed path, which might be lower, came to nothing in DFT."]}}, "other_reactions": [{"equation": "N–H* + MoO₂(acac)₂ → N–MoO(OH)(acac)₂*", "doubts": ["Some of these results are doubtful; see the notes after them."], "r²SCAN+rVV10": {"reaction_energy_eV": -0.7}, "notes_on_the_results": {"doubts": ["At 250 °C its product mostly falls back.", "Its reaction energy is that of a lower form of the product, to which no way was calculated."]}}], "notes_on_the_results": {"doubts": ["D3's coefficients for Mo switch near these structures, by a step of about 0.13 eV for each such atom, so HSE06-D3(BJ)'s values are less sure."]}}}, "inhibitor_on_the_clean_surfaces": {"TiN(100)": {"cell": "1.16 nm², 104 atoms before the gas, 3×3 k-points and 510 eV", "whole_molecule": {"held_by": "1 bond between its S and the face's Ti", "shortest_distances_Å": {"its S to the face's Ti": 2.68}, "bader_charge_of_the_bound_molecule_e": -0.04, "binding_energy_eV": {"r²SCAN+rVV10": -1.06, "rev-vdW-DF2": -0.93, "optB88-vdW": -1.07, "spread": "0.14 eV (13%)"}, "vibrations": "calculated", "desorption": {"log10_prefactor_per_second_at_250_C": 17.6, "log10_rate_constant_per_second": {"r²SCAN+rVV10": [6.0, 8.3, 9.8], "rev-vdW-DF2": [7.6, 9.6, 10.8], "optB88-vdW": [5.9, 8.2, 9.7], "spread": [1.7, 1.4, 1.1]}}}, "fastest_reaction_by_r²SCAN+rVV10_at_250_C": {"equation": "BuSH → SBu* + H*, by S–H scission, with the H going to the face's N", "doubts": ["Some of these results are doubtful; see the notes after them."], "sort": "scission of its S–H bond at the face's N", "lengths_at_its_top_Å": {"S–H, parting": 1.55, "H–N, forming": 1.45}, "bader_charge_of_the_gas's_atoms_at_its_end_e": -0.27, "vibrations": "calculated and estimated", "log10_prefactor_per_second_at_250_C": 13.4, "notes_on_the_results": {"doubts": ["By r²SCAN+rVV10 at 250 °C its H could return within a second, so its rate holds only if that H is carried off."]}}, "other_reactions": [{"equation": "BuSH → SBu* + H*, by S–H scission, on the face's metal atoms"}, {"equation": "BuSH → SH* + C₄H₉*"}]}, "Si₃N₄": {"cell": "1.16 nm², 105 atoms before the gas, 1×1 k-points and 510 eV", "whole_molecule": {"held_by": "1 hydrogen bond between its H and the face's N and 1 hydrogen bond between its S and the face's H", "shortest_distances_Å": {"its H to the face's N": 2.03, "its S to the face's H": 2.5}, "bader_charge_of_the_bound_molecule_e": -0.04, "binding_energy_eV": {"r²SCAN+rVV10": -0.77, "rev-vdW-DF2": -0.71, "optB88-vdW": -0.87, "HSE06-D3(BJ)": -0.88, "ωB97M-V": -0.77, "spread": "0.17 eV (22%)"}, "vibrations": "calculated", "desorption": {"log10_prefactor_per_second_at_250_C": 17.4, "log10_rate_constant_per_second": {"r²SCAN+rVV10": [9.4, 10.9, 11.9], "rev-vdW-DF2": [10.1, 11.5, 12.4], "optB88-vdW": [8.2, 9.9, 11.1], "HSE06-D3(BJ)": [8.0, 9.8, 11.0], "ωB97M-V": [9.4, 10.9, 11.9], "spread": [2.1, 1.7, 1.4]}}}, "fastest_reaction_by_r²SCAN+rVV10_at_250_C": {"equation": "NH₂* + BuSH → SBu* + NH₃", "sort": "condensation of its S–H with the face's N–H group", "lengths_at_its_top_Å": {"S–H, parting": 2.42, "H–N, forming": 1.02, "Si–S, forming": 2.84}, "reaction_energy_with_the_by_product_in_the_gas_eV": {"r²SCAN+rVV10": -0.19, "rev-vdW-DF2": -0.22, "optB88-vdW": -0.29, "HSE06-D3(BJ)": -0.34, "ωB97M-V": -0.2, "spread": "0.15 eV (79%)"}, "the_same_with_the_product_settled_to_a_lower_form_which_the_rates_do_not_use_eV": {"r²SCAN+rVV10": -0.32, "rev-vdW-DF2": -0.33, "optB88-vdW": -0.42, "HSE06-D3(BJ)": -0.46, "ωB97M-V": -0.36, "spread": "0.14 eV (44%)"}, "desorption_barrier_of_the_by_product_eV": {"r²SCAN+rVV10": 0.54, "rev-vdW-DF2": 0.51, "optB88-vdW": 0.57, "HSE06-D3(BJ)": 0.56, "ωB97M-V": 0.55, "spread": "0.06 eV (11%)"}, "vibrations": "calculated", "log10_prefactor_per_second_at_250_C": 11.6}, "other_reactions": [{"equation": "BuSH → SBu* + H*, by S–H scission, opening one of the face's Si–N bonds", "notes_on_the_results": {"doubts": ["At 250 °C its product mostly falls back."]}}]}}, "inhibitor_layers": {"TiN(100)": {"form": "a layer of C₄H₉S from BuSH, held by S–Ti bonds (BuSH → C₄H₉S* + ½ H₂)", "doubts": ["Some of these results are doubtful; see the notes after them."], "molecules_in_the_cell": 10, "molecules_per_nm2": 5.6, "height_Å": 7.6, "bonds_to_the_face": {"S–Ti": {"for_each_molecule": 1.8, "mean_Å": 2.59}}, "share_of_the_face_hidden_from_above": 1.0, "widest_opening_from_above_Å": 0.1, "widest_opening_with_one_missing_Å": 0.3, "energy_of_adding_the_first_eV": {"r²SCAN+rVV10": -1.57, "rev-vdW-DF2": -1.33, "optB88-vdW": -1.49, "spread": "0.24 eV (15%)"}, "loss_by_heat": {"equation": "C₄H₉S* → C₄H₉* + S*", "doubts": ["Like thiolates on this face pass their alkyl to a neighbour's S, over far lower tops. No such path was calculated here, so the layer may go sooner than this.", "Some of these results are doubtful; see the notes after them."], "reaction_energy_eV": {"r²SCAN+rVV10": 2.25, "rev-vdW-DF2": 2.47, "optB88-vdW": 2.38, "spread": "0.22 eV (10%)"}, "vibrations": "calculated and estimated", "notes_on_the_results": {"doubts": ["By r²SCAN+rVV10 at 250 °C its product mostly falls back, so its rate of crossing is an upper limit on its decomposing by this path.", "A stretch of its way has no located saddle, and a higher one may lie there.", "In C₄H₉S* → C₄H₉* + S* nothing was followed to the gas. Its products lie where the path ended, which may be far above their lowest places. So the molecule may decompose nearly as fast as it crosses that top.", "The layer is crowded, in that its weakest molecule gains up to 0.6 eV less than a lone one in r²SCAN+rVV10. Any one molecule's loss can relieve that, so a fast loss may only thin the layer."]}}, "loss_by_H₂": {"equation": "C₄H₉S* + H₂ → BuSH + H* (one of its paths)", "doubts": ["Some of these results are doubtful; see the notes after them."], "vibrations": "calculated", "notes_on_the_results": {"doubts": ["A stretch of its way has no located saddle, and a higher one may lie there.", "This is of H₂'s binding. No bound state of the whole molecule was found.", "The layer is crowded, in that its weakest molecule gains up to 0.6 eV less than a lone one in r²SCAN+rVV10. Any one molecule's loss can relieve that, so a fast loss may only thin the layer."]}}, "notes_on_the_results": {"doubts": ["The program warned of the cell with 8 molecules (density in vacuum).", "The program warned of the cell with 10 molecules (density in vacuum).", "The program warned of the cell with 11 molecules (density in vacuum)."]}}, "Si₃N₄": {"height_Å": 4.0, "bonds_to_the_face": {"S–Si": {"for_each_molecule": 1.0, "mean_Å": 2.16}}, "share_of_the_face_hidden_from_above": 0.75, "widest_opening_with_one_missing_Å": 5.9, "face's_protons_left_in_the_cell": {"N–H": 9}, "energy_of_adding_the_first_eV": {"r²SCAN+rVV10": -0.42, "rev-vdW-DF2": -0.42, "optB88-vdW": -0.54, "HSE06-D3(BJ)": -0.61, "ωB97M-V": -0.45, "spread": "0.19 eV (45%)"}, "notes_on_the_results": {"doubts": ["By r²SCAN+rVV10 this form wouldn't be taken up in 100 s at 100 Pa and then stay for a second, between 100 and 300 °C, so the layer may not form."]}}}, "precursor_on_a_full_layer": {"TiN(100)": {"cell": "1.78 nm², with 300 atoms in the slab and its layer, 2×2 k-points and a cutoff of 540 eV", "not_searched": ["The clean face's reaction MoO₂(acac)₂ → C₁₀H₁₃MoO₆* + H*, by C–H scission, with the H going to the face's N wasn't searched here.", "The clean face's reaction MoO₂(acac)₂ → MoO₂(acac)* + acac* wasn't searched here."], "whole_molecule": {"held_by": "no bond or hydrogen bond, going by distances", "shortest_distances_Å": {"its O to an inhibitor's H": 2.41}, "height_of_its_Mo_above_the_undisturbed_layer's_highest_heavy_atom_Å": 2.9, "bader_charge_of_the_bound_molecule_e": -0.01, "binding_energy_eV": {"r²SCAN+rVV10": -0.62, "rev-vdW-DF2": -0.54, "optB88-vdW": -0.83, "spread": "0.29 eV (47%)"}, "vibrations": "estimated", "desorption": {"log10_rate_constant_per_second": {"r²SCAN+rVV10": [12.5, "at once", "at once"], "rev-vdW-DF2": ["at once", "at once", "at once"], "optB88-vdW": [10.0, 11.7, 12.8]}}}, "notes_on_the_results": {"doubts": ["The search met a form of the layer that lies 0.61 eV below the one that it was given, and its energies count from that."]}}, "Si₃N₄": "It wasn't calculated, since this layer isn't shown to stay at any of these temperatures, by any of the methods."}, "precursor_on_a_layer_with_one_molecule_missing": {"TiN(100)": {"cell": "1.78 nm², with 286 atoms in the slab and its layer, 2×2 k-points and a cutoff of 540 eV", "not_searched": ["The clean face's reaction MoO₂(acac)₂ → C₁₀H₁₃MoO₆* + H*, by C–H scission, with the H going to the face's N wasn't searched here.", "The clean face's reaction MoO₂(acac)₂ → MoO₂(acac)* + acac* wasn't searched here.", "The products of scission of one of its C–H bonds on the face's metal atoms didn't keep their bonds as DFT relaxed them."], "whole_molecule": {"held_by": "no bond or hydrogen bond, going by distances", "shortest_distances_Å": {"its Mo to an inhibitor's H": 3.16}, "height_of_its_Mo_above_the_undisturbed_layer's_highest_heavy_atom_Å": 1.7, "bader_charge_of_the_bound_molecule_e": -0.04, "binding_energy_eV": {"r²SCAN+rVV10": -0.64, "rev-vdW-DF2": -0.56, "optB88-vdW": -0.86, "spread": "0.30 eV (47%)"}, "vibrations": "estimated", "desorption": {"log10_rate_constant_per_second": {"r²SCAN+rVV10": [12.2, "at once", "at once"], "rev-vdW-DF2": ["at once", "at once", "at once"], "optB88-vdW": [9.7, 11.4, 12.5]}}}, "notes_on_the_results": {"doubts": ["The search met a form of the layer that lies 0.19 eV below the one that it was given, and its energies count from that."]}}, "Si₃N₄": "It wasn't calculated, since this layer isn't shown to stay at any of these temperatures, by any of the methods."}, "comparison": {"about": "These are calculated steps on ideal slabs, and no forecast of whether or where a film grows, even where the methods agree. A rule that we built on such steps called 22 of 50 published cases of selective deposition rightly (44%), where always saying “no selectivity” gets 25. What follows comes from the same states as the rates above. The precursor's uptake is how often an empty site gains it for at least a second. Where the bound molecule stays that long, every collision is assumed to count, less any that a calculated saddle before that state turns back. Otherwise it's the collisions times the chance of its likeliest reaction that leaves its central atom there. It has a range where a product can fall back or carry that atom off, or where the whole molecule, if it ignored its neighbours, would fill most sites but leaves within a second, as the further step that uses that state up takes a second or no time. Where r²SCAN+rVV10 has a by-product leave within that second, its calculated exit is the further step, and gives no range. By our own criterion the inhibitor stays where a lone molecule takes the layer's form within 100 s at 100 Pa, and then can't return to the gas within a second. A form that loses an H to a metal, or an acidic one to a bare metallic nitride's N or a metal's adsorbed O (whose hop to the metal is assumed), stays instead unless it's over 0.2 eV uphill in free energy, with that H adsorbed or gone as H₂ at 0.1 Pa, and always where we lack the H's energy. The layer is then taken to be complete, unless heat removes one of its molecules, or takes one over the top of a scission on a metal (other than a β hydrogen's), within a second, which may only thin it, and the precursor then has no rate. Nor has it where a form that wouldn't last crosses such a top, or loses one of two fragments other than H, sooner than it returns to the gas. Otherwise, where no form stays the surface is taken to be clean, though a few molecules may still break there, and where only another form does, whose layer wasn't calculated, the precursor has no rate. A layer is full by our own cut-off on what a further molecule gains, and a missing molecule's site is as it was before the inhibitor came. Further bonds, cross-links and reactions of a molecule's leftover ligands are left out, and only a few sorts of loss were searched. A form that has given off a by-product is assumed not to return, though on a hydroxylated oxide it might, by taking a neighbouring OH's proton.", "the_inhibitor's_fate": {"TiN(100)": {"note": "These leave out a possible way of decomposing, which wasn't searched.", "r²SCAN+rVV10": ["stays", "stays", "stays"], "rev-vdW-DF2": ["stays", "stays", "stays"], "optB88-vdW": ["stays", "stays", "stays"]}, "Si₃N₄": {"r²SCAN+rVV10": ["reacts too slowly to stay", "reacts too slowly to stay", "reacts too slowly to stay"], "rev-vdW-DF2": ["reacts too slowly to stay", "reacts too slowly to stay", "reacts too slowly to stay"], "optB88-vdW": ["reacts too slowly to stay", "reacts too slowly to stay", "reacts too slowly to stay"], "HSE06-D3(BJ)": ["reacts too slowly to stay", "reacts too slowly to stay", "reacts too slowly to stay"], "ωB97M-V": ["reacts too slowly to stay", "reacts too slowly to stay", "reacts too slowly to stay"]}}, "log10_of_the_precursor's_uptake_on_TiN(100)_over_that_on_Si₃N₄": {"without the inhibitor": {"r²SCAN+rVV10": [1.2, 2.2, 3.0], "rev-vdW-DF2": [3.0, 3.8, 4.2], "optB88-vdW": [0.1, 0.8, 1.7], "spread": [2.9, 3.0, 2.5]}}, "at_250_C": {"the inhibitor": "By r²SCAN+rVV10, on TiN(100) the inhibitor stays, and on Si₃N₄ it reacts too slowly to stay. On TiN(100) the layer's form lasts only if the H that it loses is carried off. On TiN(100) the layer may decompose far sooner than calculated, by a scission that wasn't searched. On Si₃N₄ the inhibitor would react in about 10^4.7 s, so a longer dose or a slightly lower barrier would leave some of it.", "without the inhibitor": "By r²SCAN+rVV10, on TiN(100) the precursor binds by 5.5 eV and stays, and is assumed to be taken up at every collision, which is an upper limit, as any barrier on its way in is left out. On TiN(100) its bound state already has a bond far longer than in the gas, and so is partly reacted. On Si₃N₄ the precursor is taken up by reacting (N–H* + MoO₂(acac)₂ → N–MoO₂(acac)* + Hacac), at about 10^2 s⁻¹. On Si₃N₄ that reaction may have an easier way than the one that is given, so the rate may be too low. Its calculated uptake is at least tenfold faster on TiN(100) by r²SCAN+rVV10 and rev-vdW-DF2, but within tenfold on the two by optB88-vdW. It's over 1 s⁻¹ on both by all 3 methods."}}, "run_times": {"about": "Measured hours of all the calculations that this pair draws on, most of which other records share. A card is a GPU.", "programs": ["dft", "dft", "PET-MAD-S 1.6.0", "dft-python", "simple-dftd3 1.7"], "r²SCAN+rVV10": {"core_hours": 5718.42}, "rev-vdW-DF2": {"core_hours": 327.75}, "optB88-vdW": {"core_hours": 316.64}, "HSE06-D3(BJ)": {"core_hours": 38.97, "card_hours": 0.07}, "ωB97M-V": {"core_hours": 241.65, "card_hours": 0.14}, "searches, and other runs": {"core_hours": 1572.87, "card_hours": 0.35}}}